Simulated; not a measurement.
{"material": "amorphous HfO₂", "defect": "interstitial N", "method": "These results are calculated by density functional theory, in the hybrid HSE06 unless a key names another functional. The film is modelled by 6 periodic cells, with no surface, which were chosen from 12 for a low energy and a wide gap. First the learned potential PET-MAD-S 1.6 quenched them from the melt at about 70 K/ps, with springs to keep hot anions from pairing. r²SCAN then aged each by keeping whichever of over 100 local disturbances lowered it, and r²SCAN+rVV10 relaxed it to zero stress. Plain r²SCAN then relaxed its atoms once more. Each site is a random hollow of a cell. The film only relaxes about the defect, and isn't melted or annealed with it, so an impurity that was there during growth may be bonded otherwise. The search can move the defect by a bond or more, and to another place at each charge. Our plane-wave PAW DFT code relaxed each charge at fixed volume and spin, first in r²SCAN (500 eV) from distorted starts and from the neighbouring charges' structures, and then in HSE06 (450 eV) from the best of those, at Γ. Spin–orbit coupling and zero-point motion are left out. Charged cells have Kumagai and Oba's correction, and vertical levels that of Gake et al., both in our own code, with the film's dielectric constants from perturbation theory in r²SCAN, at Γ in one to three of its cells. A carrier that is trapped away from the defect gets a point charge of its own, even in a neutral cell. Where such a neutral has one pair and no spin, the defect's point charge is shifted by the dipole of the ions' moves. With a distant carrier the correction is rough, and can be off by more than the error stated below.", "known_error": "In our tests, mostly on vacancies, H and main-group guests in oxides and nitrides, a site's thermodynamic level in HSE06 moved by 0.05 eV in VASP at the same structures (root mean square), by 0.2 in a cell four times as large, and by 0.2 with 60% more starts, which moved a mean of six sites by 0.1. Most hardly moved, and a few by 1 eV or more. Those starts moved HSE06's vertical levels by 0.4 eV, and formation energies in both HSE06 and r²SCAN by 0.2, apart from two sites in Si₃N₄. Where we compared them, HSE06's gaps of such cells lay from about 1.5 eV under measured ones (SiO₂ and AlN) to about 1 over (Nb₂O₅), so whether a level near an edge is in a real film's gap isn't settled.", "check_against_measurements": "In HSE06, eleven vertical levels in amorphous oxides were 0.9 eV from measured absorption, photoemission and detrapping energies (root mean square), which misses our bar of 0.6, though an absorption also has the attraction that these leave out. The error in a change was 1.2 eV, against 2.1 for predicting none. HSE06's thermodynamic levels in two silicate glasses failed against redox potentials in melts: under 80% of pairs were in order, and changes were worse than predicting none. A melt compensates each charge and these cells don't, and the errors follow the defect's charge, by about 1 eV for each unit.", "definitions": "A level is the Fermi level at which two relaxed charges are equal in energy, whatever barrier lies between them. A vertical level keeps the atoms of its first charge, and has no attraction between electron and hole. Each method's edges are its own highest filled and lowest empty levels of the same cell with nothing added. They can be tail states, and they and the film's own traps can lie on the miscoordinated atoms that a fast quench leaves. U is the level at which a charge gains an electron less that at which it loses one. It is given only at sites where every carrier is on or beside the defect, so its mean needn't be the difference of the mean levels. A carrier counts as spread if under about half of it lies in a sphere of 15 atoms' volume. So small a cell can't hold a shallow, hydrogen-like state. A state with no unpaired electron is spin-restricted. Some vertical levels' final states were also tried with two unpaired electrons, of parallel or opposed spins, and the lowest that is on or beside the defect counts. Each method has its own state of each charge, which is the lowest that it found before any correction, except that one with a spread carrier has to be 0.7 eV lower to count, and one with a carrier trapped elsewhere 0.5 eV. Charges that weren't tried can be lower, as the film itself can trap further carriers. A bond is any contact within 0.45 Å of the covalent radii's sum that no third atom bridges at over 80°. But two cations, or two anions, that have two N or O neighbours in common count as bonded only if they share a filled orbital near the gap. Formation energies have the Fermi level at the method's own valence edge, and exchange atoms with N₂ molecules. They leave out what the glass itself gained, where undoing the defect shows a gain. An atom's spin or share is that in its Voronoi cell. Where a state lists contacts between the film's cations, two that have an N or O neighbour in common appear only if they share a filled orbital near the gap. A real bond can be missing from that list.", "charges_tried": ["+1", "0", "−1", "−2", "−3"], "site": "2 of 6", "place_angstrom": [8.28, 5.75, 9.32], "the_host_cells_atoms_by_number_of_bonds_in_r2scan": {"Hf": {"6": 9, "7": 20, "8": 6, "9": 1}, "O": {"2": 1, "3": 37, "4": 32, "5": 2}}, "structure_before_relaxing_made_from_the_r2scan_host": {"lattice_angstrom": [[10.716, 0.198, -0.135], [0.195, 10.856, 0.181], [-0.131, 0.181, 10.721]], "positions_angstrom": {"Hf1": [1.67, 3.96, 5.41], "Hf2": [6.84, 9.04, 3.73], "Hf3": [1.4, 0.49, 5.13], "Hf4": [10.37, 1.7, 2.47], "Hf5": [6.75, 5.89, 2.44], "Hf6": [5.94, 1.47, 8.75], "Hf7": [9.3, 11.17, 10.78], "Hf8": [10.06, 5.91, 7.61], "Hf9": [9.34, 3.9, 4.69], "Hf10": [2.89, 4.46, 9.14], "Hf11": [5.9, 4.32, 7.35], "Hf12": [5.94, 4.17, 10.67], "Hf13": [2.96, 1.64, 7.52], "Hf14": [10.06, 9.2, 4.92], "Hf15": [5.26, 6.97, 9.06], "Hf16": [3.14, 9.58, 9.57], "Hf17": [7.66, 6.71, 5.67], "Hf18": [6.6, 9.41, 0.5], "Hf19": [2.44, 4.19, 1.81], "Hf20": [4.82, 9.37, 6.46], "Hf21": [9.97, 4.2, 0.06], "Hf22": [1.61, 8.99, 2.24], "Hf23": [10.19, 6.52, 2.88], "Hf24": [7.77, 9.19, 8.01], "Hf25": [6.88, 1.93, 2.2], "Hf26": [0.23, 10.12, 8.13], "Hf27": [4.4, 6.13, 4.87], "Hf28": [4.11, 7.13, 1.28], "Hf29": [2.0, 7.46, 6.84], "Hf30": [1.72, 1.21, 0.14], "Hf31": [8.98, 7.84, 10.76], "Hf32": [9.47, 2.66, 7.6], "Hf33": [4.57, 2.64, 4.63], "Hf34": [1.31, 6.86, 10.36], "Hf35": [4.22, 10.75, 2.73], "Hf36": [7.54, 0.67, 5.51], "O37": [5.91, 6.32, 6.53], "O38": [1.08, 9.46, 6.24], "O39": [8.3, 10.36, 4.19], "O40": [10.89, 7.74, 1.1], "O41": [1.42, 5.94, 8.25], "O42": [3.9, 3.96, 0.49], "O43": [8.36, 4.91, 6.44], "O44": [4.77, 8.72, 10.52], "O45": [1.63, 2.27, 1.87], "O46": [2.92, 12.92, 5.52], "O47": [9.86, 4.17, 8.78], "O48": [5.77, 6.01, 0.48], "O49": [3.08, 4.05, 3.8], "O50": [10.38, 2.18, 0.23], "O51": [2.34, 2.45, 9.4], "O52": [8.77, 2.79, 3.06], "O53": [10.02, 6.48, 9.68], "O54": [5.26, 10.09, 4.49], "O55": [4.22, 5.5, 7.98], "O56": [8.57, 6.46, 1.55], "O57": [6.48, 1.84, 4.32], "O58": [3.57, 8.38, 7.98], "O59": [6.67, 10.97, 7.29], "O60": [7.33, 10.84, 9.79], "O61": [0.13, 5.08, 4.43], "O62": [7.0, 8.8, 5.87], "O63": [0.42, 2.4, 4.34], "O64": [8.83, 2.14, 5.75], "O65": [1.35, 4.74, 10.56], "O66": [10.68, 10.97, 4.02], "O67": [6.36, 8.0, 1.96], "O68": [7.37, 2.75, 7.96], "O69": [8.59, 9.35, 1.06], "O70": [3.64, 8.67, 2.54], "O71": [2.53, 3.62, 7.25], "O72": [4.54, 1.8, 2.78], "O73": [8.55, 0.98, 1.52], "O74": [10.65, 4.05, 6.44], "O75": [2.51, 5.83, 5.66], "O76": [3.22, 0.0, 0.67], "O77": [6.55, 5.36, 8.98], "O78": [4.63, 5.95, 2.85], "O79": [8.79, 7.82, 4.11], "O80": [1.26, 8.44, 8.75], "O81": [4.18, 0.38, 8.78], "O82": [0.54, 10.55, 1.32], "O83": [3.32, 10.74, 6.54], "O84": [2.19, -0.24, 3.37], "O85": [8.21, 5.38, 3.88], "O86": [5.37, 4.34, 5.25], "O87": [2.31, 6.24, 1.68], "O88": [6.34, 3.89, 2.11], "O89": [6.27, 7.04, 4.18], "O90": [4.9, 2.24, 6.76], "O91": [5.87, 8.63, 8.04], "O92": [10.81, 4.87, 1.8], "O93": [6.27, 1.91, 0.17], "O94": [0.72, 1.14, 7.0], "O95": [8.09, 4.01, 0.23], "O96": [6.27, 10.57, 2.16], "O97": [10.72, 7.36, 6.23], "O98": [2.37, 8.43, 0.4], "O99": [3.75, 7.97, 5.53], "O100": [9.25, 10.14, 6.7], "O101": [8.51, 7.34, 7.49], "O102": [0.61, 8.02, 3.7], "O103": [9.55, 9.42, 9.36], "O104": [4.92, 3.32, 8.99], "O105": [7.22, 8.08, 9.89], "O106": [3.35, 6.57, 10.04], "O107": [1.63, 10.9, 9.43], "O108": [9.58, 1.03, 8.72], "N109": [8.28, 5.75, 9.32]}}, "gap_in_hse06_ev": 5.43, "gap_in_r2scan_ev": 4.33, "levels": [{"charges": "+1/0", "above_valence_edge_in_hse06_ev": 2.32, "below_conduction_edge_in_hse06_ev": 3.11, "above_valence_edge_in_r2scan_ev": 1.49}, {"charges": "0/−1", "above_valence_edge_in_hse06_ev": 2.59, "below_conduction_edge_in_hse06_ev": 2.84, "above_valence_edge_in_r2scan_ev": 1.72}, {"charges": "−1/−2", "above_valence_edge_in_hse06_ev": 2.74, "below_conduction_edge_in_hse06_ev": 2.69, "above_valence_edge_in_r2scan_ev": 1.85}, {"charges": "−2/−3", "above_valence_edge_in_hse06_ev": 2.64, "below_conduction_edge_in_hse06_ev": 2.79, "above_valence_edge_in_r2scan_ev": 1.89}, {"charges": "−1/−3", "above_valence_edge_in_hse06_ev": 2.69, "below_conduction_edge_in_hse06_ev": 2.74, "above_valence_edge_in_r2scan_ev": 1.87}], "vertical_levels": [{"from_charge": "0", "to_charge": "+1", "above_valence_edge_in_hse06_ev": 0.18, "below_conduction_edge_in_hse06_ev": 5.25}, {"from_charge": "0", "to_charge": "−1", "above_valence_edge_in_hse06_ev": 4.32, "below_conduction_edge_in_hse06_ev": 1.11}, {"from_charge": "−1", "to_charge": "0", "above_valence_edge_in_hse06_ev": 1.18, "below_conduction_edge_in_hse06_ev": 4.25}, {"from_charge": "−2", "to_charge": "−1", "above_valence_edge_in_hse06_ev": 0.26, "below_conduction_edge_in_hse06_ev": 5.17}, {"from_charge": "−2", "to_charge": "−3", "above_valence_edge_in_hse06_ev": 3.96, "below_conduction_edge_in_hse06_ev": 1.47}, {"from_charge": "−3", "to_charge": "−2", "above_valence_edge_in_hse06_ev": 1.36, "below_conduction_edge_in_hse06_ev": 4.08}], "u_by_charge_in_hse06_ev": {"0": 0.26, "−1": 0.16, "−2": -0.1}, "states_in_hse06": [{"charge": "+1", "unpaired_electrons": 0, "carriers": "on or beside the defect", "lowest_of_the_charges_tried_at_fermi_levels": "below 2.32 eV", "formation_energy_in_hse06_ev": 1.31, "formation_energy_in_r2scan_ev": 2.02, "correction_included_in_hse06_ev": 0.16, "bonds_of_the_added_N": "O at 1.42, O at 1.44, Hf at 2.46, Hf at 2.60 Å", "new_bonds_between_anions": ["O77–N109 at 1.41 Å", "O95–N109 at 1.44 Å"], "other_minima": [{"uncorrected_energy_over_this_in_hse06_ev": 0.21, "unpaired_electrons": 0}, {"uncorrected_energy_over_this_in_hse06_ev": 0.6, "unpaired_electrons": 2}], "unpaired_electrons_tried_in_either_method": [0, 2], "starts": {"HSE06": 3, "r²SCAN": 23}, "largest_force_ev_per_angstrom": 0.042, "relaxed_positions_of_atoms_that_moved_over_0.15_angstrom": {"Hf7": [9.3, 11.01, 10.82], "Hf8": [9.92, 5.84, 7.68], "Hf12": [5.78, 4.16, 10.72], "Hf21": [10.23, 4.16, 0.03], "Hf31": [8.85, 7.61, 10.62], "O47": [10.17, 4.03, 8.76], "O53": [10.2, 6.44, 9.69], "O55": [4.4, 5.44, 8.15], "O69": [8.56, 9.2, 1.0], "O77": [6.68, 5.47, 8.97], "O85": [8.08, 5.34, 3.95], "O88": [6.52, 3.9, 1.98], "O93": [6.41, 1.99, 0.18], "O95": [8.21, 4.4, -0.3], "N109": [8.01, 5.63, 9.44]}}, {"charge": "0", "unpaired_electrons": 1, "carriers": "on or beside the defect", "lowest_of_the_charges_tried_at_fermi_levels": "above 2.32 eV and below 2.59 eV", "formation_energy_in_hse06_ev": 3.63, "formation_energy_in_r2scan_ev": 3.51, "bonds_of_the_added_N": "O at 1.34, Hf at 2.12, Hf at 2.38 Å", "new_bonds_between_anions": ["O95–N109 at 1.34 Å"], "atoms_with_most_spin": [{"atom": "N109", "spin": 0.67}, {"atom": "O95", "spin": 0.26, "from_the_added_atom_angstrom": 1.3, "bonds": "N at 1.34, Hf at 2.15, Hf at 2.24 Å"}], "other_minima": [{"uncorrected_energy_over_this_in_hse06_ev": 0.07, "unpaired_electrons": 1}], "unpaired_electrons_tried_in_either_method": [1, 3], "starts": {"HSE06": 2, "r²SCAN": 28}, "largest_force_ev_per_angstrom": 0.031, "relaxed_positions_of_atoms_that_moved_over_0.15_angstrom": {"Hf12": [5.72, 4.1, 10.69], "Hf21": [10.13, 4.21, 0.06], "Hf32": [9.29, 2.77, 7.63], "O47": [9.73, 4.28, 8.81], "O56": [8.56, 6.89, 1.84], "O79": [8.85, 7.78, 4.28], "O94": [0.88, 1.07, 7.02], "O95": [8.06, 3.63, 0.21], "O107": [1.53, 10.87, 9.55], "N109": [8.08, 5.05, 11.41]}}, {"charge": "−1", "unpaired_electrons": 0, "carriers": "on or beside the defect", "lowest_of_the_charges_tried_at_fermi_levels": "above 2.59 eV and below 2.69 eV", "formation_energy_in_hse06_ev": 6.22, "formation_energy_in_r2scan_ev": 5.22, "correction_included_in_hse06_ev": -0.01, "bonds_of_the_added_N": "O at 1.46, Hf at 2.12, Hf at 2.14, Hf at 2.28 Å", "new_bonds_between_anions": ["O95–N109 at 1.46 Å"], "unpaired_electrons_tried_in_either_method": [0, 2], "starts": {"HSE06": 1, "r²SCAN": 32}, "largest_force_ev_per_angstrom": 0.013, "relaxed_positions_of_atoms_that_moved_over_0.15_angstrom": {"Hf1": [1.56, 3.83, 5.45], "Hf5": [7.09, 5.83, 2.32], "Hf6": [6.0, 1.51, 8.91], "Hf9": [9.13, 3.98, 4.75], "Hf11": [5.76, 4.33, 7.43], "Hf16": [3.49, 9.62, 9.27], "Hf17": [7.44, 6.77, 5.79], "Hf18": [6.68, 9.28, 0.56], "Hf19": [2.47, 4.04, 1.85], "Hf20": [4.85, 8.95, 6.38], "Hf21": [10.18, 4.28, 0.04], "Hf22": [1.77, 9.05, 2.04], "Hf23": [10.96, 6.45, 2.76], "Hf27": [4.1, 6.08, 4.56], "Hf29": [1.9, 7.43, 6.7], "Hf31": [8.97, 7.55, 10.99], "Hf32": [9.27, 2.76, 7.7], "Hf34": [1.33, 7.04, 10.02], "O37": [5.85, 6.83, 7.01], "O40": [11.1, 7.63, 0.88], "O43": [8.26, 4.99, 6.57], "O45": [1.78, 2.13, 1.85], "O46": [3.06, 12.69, 5.51], "O53": [10.03, 6.59, 9.55], "O56": [9.08, 6.8, 2.25], "O58": [3.58, 8.01, 7.98], "O59": [7.12, 11.25, 7.62], "O60": [7.31, 10.87, 10.03], "O61": [-0.06, 5.0, 4.41], "O62": [6.92, 9.21, 6.09], "O65": [1.36, 4.9, 10.58], "O67": [6.64, 7.89, 2.07], "O68": [7.33, 2.94, 8.16], "O69": [8.71, 9.25, 1.01], "O70": [3.76, 8.63, 2.45], "O75": [2.28, 5.74, 5.52], "O76": [3.11, -0.07, 0.8], "O78": [4.9, 5.89, 2.76], "O79": [8.47, 7.94, 4.48], "O80": [1.17, 8.43, 8.5], "O81": [4.24, 0.59, 9.02], "O83": [3.54, 10.44, 7.04], "O85": [7.7, 5.31, 4.17], "O86": [5.21, 4.57, 5.4], "O87": [2.36, 6.18, 2.25], "O88": [6.46, 3.87, 2.01], "O89": [5.82, 7.4, 4.6], "O91": [5.67, 9.08, 8.32], "O92": [11.09, 4.57, 1.86], "O94": [0.91, 1.08, 6.93], "O95": [8.12, 4.05, -0.03], "O97": [10.65, 7.34, 6.09], "O98": [2.48, 8.42, 0.18], "O99": [3.43, 7.87, 5.39], "O102": [0.62, 8.19, 3.55], "O103": [9.54, 9.54, 9.27], "O107": [1.85, 10.84, 9.29], "O108": [9.73, 1.14, 8.76], "N109": [8.31, 5.42, 11.48]}}, {"charge": "−2", "unpaired_electrons": 1, "carriers": "on or beside the defect", "formation_energy_in_hse06_ev": 8.97, "formation_energy_in_r2scan_ev": 7.07, "correction_included_in_hse06_ev": -0.02, "bonds_of_the_added_N": "Hf at 2.10, Hf at 2.16, Hf at 2.20 Å", "atoms_with_most_spin": [{"atom": "N109", "spin": 0.75}, {"atom": "O56", "spin": 0.18, "from_the_added_atom_angstrom": 2.2, "bonds": "Hf at 2.00, Hf at 2.08, Hf at 2.22 Å"}], "unpaired_electrons_tried_in_either_method": [1], "starts": {"HSE06": 1, "r²SCAN": 30}, "largest_force_ev_per_angstrom": 0.03, "relaxed_positions_of_atoms_that_moved_over_0.15_angstrom": {"Hf1": [1.56, 3.8, 5.48], "Hf3": [1.33, 0.5, 4.97], "Hf5": [7.12, 5.8, 2.27], "Hf6": [6.18, 1.58, 8.86], "Hf7": [9.16, 11.29, 10.61], "Hf8": [9.99, 6.02, 7.52], "Hf9": [9.18, 3.98, 4.81], "Hf11": [5.71, 4.35, 7.39], "Hf12": [5.63, 4.12, 10.73], "Hf13": [3.06, 1.52, 7.57], "Hf16": [3.67, 9.62, 9.21], "Hf17": [7.47, 6.79, 5.75], "Hf18": [6.71, 9.24, 0.59], "Hf19": [2.39, 3.99, 1.86], "Hf20": [4.84, 8.93, 6.32], "Hf21": [10.18, 4.39, 0.03], "Hf22": [1.74, 9.16, 1.94], "Hf23": [11.04, 6.49, 2.84], "Hf26": [0.36, 10.21, 8.03], "Hf27": [4.03, 6.08, 4.45], "Hf29": [1.9, 7.44, 6.67], "Hf30": [1.51, 1.08, -0.09], "Hf31": [9.02, 7.62, 11.0], "Hf32": [9.2, 2.7, 7.89], "Hf34": [1.35, 7.1, 9.99], "Hf36": [7.64, 0.76, 5.59], "O37": [6.0, 6.55, 7.1], "O38": [1.09, 9.49, 6.07], "O40": [11.17, 7.65, 0.9], "O43": [8.41, 5.1, 6.47], "O44": [4.86, 8.6, 10.6], "O45": [1.71, 2.12, 1.77], "O46": [3.05, 12.7, 5.45], "O47": [9.69, 4.34, 8.81], "O50": [10.35, 2.42, 0.34], "O53": [10.07, 6.69, 9.53], "O55": [4.16, 5.45, 8.14], "O56": [9.15, 6.69, 2.22], "O57": [6.57, 2.01, 4.42], "O58": [3.59, 7.97, 7.95], "O59": [7.1, 11.2, 7.54], "O60": [7.19, 10.7, 9.94], "O61": [-0.04, 5.0, 4.43], "O62": [6.92, 9.05, 6.08], "O64": [9.0, 2.14, 5.89], "O65": [1.3, 4.91, 10.56], "O66": [10.59, 11.06, 3.92], "O67": [6.68, 7.85, 2.12], "O68": [7.18, 2.97, 7.53], "O70": [3.75, 8.65, 2.41], "O75": [2.27, 5.72, 5.52], "O76": [2.95, -0.05, 0.82], "O77": [6.52, 5.13, 9.15], "O78": [4.96, 5.87, 2.71], "O79": [8.5, 7.96, 4.4], "O80": [1.11, 8.4, 8.45], "O81": [4.39, 0.57, 8.99], "O82": [0.44, 10.59, 1.16], "O83": [3.65, 10.42, 7.02], "O85": [7.71, 5.3, 4.13], "O86": [5.11, 4.59, 5.37], "O87": [2.41, 6.17, 2.39], "O88": [6.51, 3.85, 1.95], "O89": [5.77, 7.38, 4.65], "O91": [5.69, 8.96, 8.27], "O92": [11.09, 4.64, 1.87], "O93": [6.21, 1.96, 0.3], "O94": [1.05, 1.06, 6.89], "O95": [8.25, 1.85, -1.23], "O97": [10.67, 7.36, 6.02], "O98": [2.5, 8.47, 0.13], "O99": [3.4, 7.86, 5.34], "O100": [9.36, 10.23, 6.6], "O101": [8.54, 7.48, 7.41], "O102": [0.62, 8.26, 3.51], "O103": [9.52, 9.71, 9.2], "O105": [7.34, 7.99, 9.85], "O106": [3.27, 6.43, 10.17], "O107": [2.03, 10.77, 9.21], "O108": [10.32, 1.21, 8.9], "N109": [8.29, 5.58, 11.32]}}, {"charge": "−3", "unpaired_electrons": 0, "lowest_of_the_charges_tried_at_fermi_levels": "above 2.69 eV", "formation_energy_in_hse06_ev": 11.61, "formation_energy_in_r2scan_ev": 8.96, "correction_included_in_hse06_ev": 0.25, "bonds_of_the_added_N": "Hf at 2.02, Hf at 2.12, Hf at 2.21, Hf at 2.76 Å", "other_minima": [{"uncorrected_energy_over_this_in_hse06_ev": 0.12, "unpaired_electrons": 0}], "unpaired_electrons_tried_in_either_method": [0], "starts": {"HSE06": 2, "r²SCAN": 16}, "largest_force_ev_per_angstrom": 0.04, "relaxed_positions_of_atoms_that_moved_over_0.15_angstrom": {"Hf1": [1.56, 3.8, 5.48], "Hf2": [6.77, 9.1, 3.85], "Hf5": [7.2, 5.78, 2.3], "Hf6": [6.2, 1.66, 8.94], "Hf7": [9.19, 11.3, 10.65], "Hf8": [9.98, 6.02, 7.55], "Hf9": [9.18, 3.94, 4.84], "Hf11": [5.66, 4.4, 7.41], "Hf12": [5.78, 4.23, 10.77], "Hf16": [3.71, 9.72, 9.46], "Hf17": [7.45, 6.74, 5.77], "Hf18": [6.8, 9.22, 0.64], "Hf19": [2.42, 3.99, 1.82], "Hf20": [4.77, 9.07, 6.33], "Hf21": [10.09, 4.33, 0.07], "Hf22": [1.7, 9.08, 1.98], "Hf23": [11.03, 6.44, 2.85], "Hf24": [7.73, 9.3, 8.13], "Hf26": [0.34, 10.21, 8.03], "Hf27": [4.06, 6.12, 4.5], "Hf29": [1.9, 7.43, 6.74], "Hf30": [1.52, 1.08, -0.11], "Hf31": [8.96, 7.46, 11.06], "Hf32": [9.18, 2.69, 7.91], "Hf34": [1.32, 7.07, 10.01], "O37": [5.96, 6.68, 7.11], "O40": [11.12, 7.59, 0.91], "O43": [8.4, 5.09, 6.52], "O44": [4.88, 8.62, 10.7], "O45": [1.82, 2.09, 1.7], "O46": [3.04, 12.83, 5.43], "O47": [9.77, 4.3, 8.81], "O50": [10.37, 2.35, 0.41], "O53": [10.02, 6.63, 9.57], "O54": [5.07, 10.07, 4.43], "O55": [4.08, 5.55, 8.03], "O56": [9.17, 6.76, 2.36], "O57": [6.55, 1.95, 4.43], "O58": [3.47, 8.21, 8.03], "O59": [7.28, 11.32, 7.67], "O60": [7.15, 10.76, 10.04], "O61": [-0.03, 4.95, 4.44], "O62": [6.84, 9.4, 6.1], "O64": [8.92, 2.14, 5.92], "O65": [1.33, 4.89, 10.57], "O67": [6.78, 7.85, 2.18], "O68": [7.17, 3.07, 7.67], "O69": [8.78, 9.23, 0.94], "O70": [3.71, 8.65, 2.41], "O75": [2.28, 5.73, 5.51], "O77": [6.44, 5.26, 9.1], "O78": [4.99, 5.94, 2.77], "O79": [8.45, 7.99, 4.55], "O80": [0.93, 8.34, 8.48], "O81": [4.4, 0.63, 8.84], "O82": [0.5, 10.55, 1.17], "O83": [3.55, 10.62, 6.63], "O84": [2.2, -0.29, 3.22], "O85": [7.73, 5.28, 4.18], "O86": [5.17, 4.64, 5.36], "O87": [2.41, 6.17, 2.34], "O89": [5.79, 7.45, 4.71], "O91": [5.64, 9.07, 8.3], "O92": [11.1, 4.62, 1.87], "O93": [6.25, 2.03, 0.33], "O94": [1.0, 1.08, 6.86], "O95": [8.3, 1.88, -1.16], "O97": [10.68, 7.33, 6.03], "O98": [2.45, 8.45, 0.15], "O99": [3.41, 7.87, 5.42], "O100": [9.38, 10.21, 6.57], "O101": [8.51, 7.53, 7.4], "O102": [0.66, 8.21, 3.55], "O103": [9.46, 9.81, 9.15], "O105": [7.34, 8.0, 9.85], "O107": [2.05, 10.76, 9.13], "O108": [10.37, 1.23, 8.94], "N109": [8.22, 5.4, 11.33]}}]}